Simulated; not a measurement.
{"formula": "Zr2TiInO", "space_group": "P4/mmm", "property": "orbital make-up of the electronic states", "method": {"name": "r²SCAN, with Löwdin's projections of the states", "program": "our DFT code", "known_error": "In our tests on 61 crystals, our DFT code and VASP agreed within 0.05 eV on a centre and 1 point on a share nine times in ten, but another choice of orbitals often changes a share by 10 to 60% of itself, and typically moves a centre by 0.1 eV, or by 0.3 for an early metal's d and 0.7 for a metal's p."}, "notes": ["Our DFT code projects the states on free atoms' orbitals, made orthogonal by Löwdin's method, and our own script averages over energy, so counts and shares are approximate.", "A shell's centre is the mean energy of the middle 80% of its filled states, over all its element's atoms, and its marks are the means around their 10% and 90% points. Its count includes its share of the bonds, so a formally empty shell has one too.", "What a shell has below the lowest energy that is counted, as in the 2s bands of N, O and F, is left out, so its count can be short.", "Energies are from the Fermi level, and states are counted down to −12 eV, or −17 for In 5s. A shell may have gaps between its marks, so its centre is a mean and needn't be a level. Weight in a distant band can pull a mark far out, and the centre too.", "Densities of states are of both spins, and are converged to about 5%, except beside narrow peaks and in dips. Those at the Fermi level are averaged over about 0.1 eV, so beside a steep edge they take in its tail.", "The rest of the states lies in shells that aren't named, such as most elements' outer s, or in no orbital, as between the atoms. Most metals' empty p shells aren't projected on, so their neighbours' counts and shares take in part of that weight.", "These states are calculated without spin–orbit coupling, which would split In 5p."], "caution": "The crystal's structure or ground state is in some doubt; see the notes after the results.", "structure": {"cell": {"a": 4.618, "c": 4.001}, "sites": [["Zr", "2e", 0, 0.5, 0.5], ["Ti", "1a", 0, 0, 0], ["In", "1c", 0.5, 0.5, 0], ["O", "1b", 0, 0, 0.5]], "relaxed_in": "r²SCAN", "starting_structure": "a calculated one from the Alexandria database"}, "values": {"filled_shells": {"Zr 4d": {"electrons_per_atom": 3.1, "centre_eV": -2.01, "lower_mark_eV": -6.5, "upper_mark_eV": -0.3}, "Ti 3d": {"electrons_per_atom": 2.7, "centre_eV": -1.71, "lower_mark_eV": -6.8, "upper_mark_eV": -0.3}, "In 5s": {"electrons_per_atom": 1.1, "centre_eV": -6.55, "lower_mark_eV": -7.8, "upper_mark_eV": -5.1}, "In 5p": {"electrons_per_atom": 2.5, "centre_eV": -2.63, "lower_mark_eV": -4.2, "upper_mark_eV": -1.3}, "O 2p": {"electrons_per_atom": 4.8, "centre_eV": -7.52, "lower_mark_eV": -8.4, "upper_mark_eV": -6.6}}, "states_at_the_fermi_level_per_eV_per_atom": 0.57, "mean_states_per_eV_per_atom_in_ranges_from_the_fermi_level": {"−1.5 to 0 eV": 0.66, "−0.3 to 0 eV": 0.73, "0 to 0.3 eV": 0.85, "0 to 1.5 eV": 0.73}, "shares_at_the_fermi_level_percent": {"Zr 4d": 54, "Ti 3d": 30, "In 5p": 8, "O 2p": 2, "In 5s": 1, "the rest": 5}, "states_at_the_fermi_level_per_eV_per_atom_of_its_element": {"Zr 4d": 0.77, "Ti 3d": 0.85, "In 5s": 0.021, "In 5p": 0.21, "O 2p": 0.068}}, "ground_state": {"method": "r²SCAN", "program": "our DFT code", "energy_above_hull_meV_per_atom": 88, "magnetic_order": "ferromagnetic"}, "notes_on_the_results": {"notes": ["Within 1.5 eV of the Fermi level the density of states, per eV and atom and averaged over about 0.1 eV, is highest (1.00) at +0.20 eV. Within 1.5 eV of the Fermi level it is lowest (0.52) at −1.20 eV.", "The remaining notes are on the crystal's structure and ground state.", "DFT often gives a metal weak moments that the real one lacks, so this one's may not be real."]}, "run_times": {"this_property": ["Our DFT code, r²SCAN single point with density of states (5 atoms, 576 k-points, 3,136-point k-mesh for the density of states, spin-polarised): 32 s on 16 vCPUs (Intel Xeon)."]}}